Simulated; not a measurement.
{"formula": "C7H4Ag3O5P", "space_group": "P2_1/c", "property": "effective masses", "method": {"name": "r²SCAN+rVV10 without spin–orbit coupling or phonons, as the bare bands' conductivity masses, averaged over each edge's carriers at 300 K", "program": "The DFT code and BoltzTraP2 26.3.1", "known_error": "We have no test on bands as narrow as its holes', whose masses depend strongly on the functional, and whose real carriers often hop as small polarons, while in our tests the electrons' masses of 12 semiconductors were 8% off HSE06's."}, "notes": ["A carrier's mass is the harmonic mean over directions.", "The distance to the next band is the least at one k-point, among the states within 0.1 eV of the edge.", "Coordinates of k are in the reciprocal axes of the conventional cell.", "The remaining notes are on the crystal's structure and ground state.", "r²SCAN+rVV10 puts Cu's and Ag's filled d levels too high, so such a compound's gap is typically 0.6 to 1.1 eV too narrow, and can close."], "caution": "The crystal's structure or ground state is in some doubt; see the notes after the results.", "structure": {"cell": {"a": 7.044, "b": 5.417, "c": 22.928, "beta": 93.61}, "sites": [["Ag", "4e", 0.0529, 0.18, 0.448], ["Ag", "4e", 0.2373, 0.6601, 0.432], ["Ag", "4e", 0.4448, 0.1996, 0.4541], ["H", "4e", 0.1148, 0.6716, 0.7678], ["H", "4e", 0.122, 0.7032, 0.6603], ["H", "4e", 0.3912, 0.5301, 0.264], ["H", "4e", 0.3893, 0.5086, 0.1558], ["C", "4e", 0.1744, -0.0241, 0.2429], ["C", "4e", 0.1769, -0.0392, 0.1826], ["C", "4e", 0.2501, 0.3025, 0.8367], ["C", "4e", 0.2517, 0.1815, 0.2721], ["C", "4e", 0.2534, 0.1523, 0.1507], ["C", "4e", 0.3301, 0.1275, 0.7406], ["C", "4e", 0.3296, 0.1412, 0.6802], ["P", "4e", 0.254, 0.132, 0.0722], ["O", "4e", 0.0705, 0.241, 0.5466], ["O", "4e", 0.1527, 0.0397, 0.3628], ["O", "4e", 0.2523, 0.64, 0.5543], ["O", "4e", 0.3462, 0.1318, 0.8623], ["O", "4e", 0.4325, 0.2303, 0.5543]], "relaxed_in": "r²SCAN+rVV10", "starting_structure": "a measured one from the Crystallography Open Database"}, "values": {"electron_mass_mₑ": 1.2, "electron_masses_by_direction_mₑ": {"at 4° from a": 0.9, "along b": 1.3, "at 4° from the normal to the ab plane": 1.5}, "electron_density_of_states_mass_mₑ": 1.1, "effective_density_of_conduction_states_at_300_K_per_cm3": 3.1e+19, "conduction_bottom_at": "Γ", "distance_to_the_next_conduction_band_eV": 0.0, "hole_mass_mₑ": 4.6, "hole_masses_by_direction_mₑ": {"along a": 2.0, "along b": 11, "normal to the ab plane": 13}, "hole_density_of_states_mass_mₑ": 5.4, "effective_density_of_valence_states_at_300_K_per_cm3": 3.2e+20, "valence_top_at": "zone-boundary point k = (0, 0.5, 0)", "distance_to_the_next_valence_band_eV": 0.0}, "ground_state": {"method": "r²SCAN+rVV10", "program": "dft", "energy_above_hull_meV_per_atom": 256, "magnetic_order": "none"}, "notes_on_the_results": {"notes": ["Two bands meet at the valence top, to within 5 meV.", "The remaining notes are on the crystal's structure and ground state.", "Its cell's b ends 6% shorter than in the measured structure from which it began, which is beyond the usual error."]}, "run_times": {"this_property": ["r²SCAN+rVV10 single point with band energies, 7 runs (80 atoms, 18 k-points): from 25 s (bands at 1 k-point) to 5.2 min (bands at 320 k-points) on 16 vCPUs, summing to 18 min.", "BoltzTraP2, band interpolation and Boltzmann transport (80 atoms, 10 bands, 411 irreducible k-points): 12 s on 4 vCPUs (AMD EPYC).", "Together these used 4.9 vCPU-hours."]}}